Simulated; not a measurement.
{"formula": "Y5Te3", "space_group": "P6_3/mcm", "property": "electric field gradients and quadrupole couplings", "method": {"name": "r²SCAN+rVV10", "program": "dft", "known_error": "In our tests on 74 crystals, 83 quadrupole couplings of various elements lay typically 10% from the measured ones, and within 25% four times in five, though small ones can be far off."}, "notes": ["Spin–orbit coupling is left out, which can move the gradients at and beside Te. In our tests it moved some heavy elements' by next to nothing, and Bi's in Bi₂Se₃ by over half."], "caution": "Some of these results are doubtful; see the notes after them.", "structure": {"cell": {"a": 9.003, "c": 6.13}, "sites": [["Y", "4d", "1/3", "2/3", 0], ["Y", "6g", 0.2568, 0, 0.25], ["Te", "6g", 0.6165, 0, 0.25]], "relaxed_in": "r²SCAN+rVV10", "starting_structure": "a calculated one from the Alexandria database"}, "values": {"sites": null}, "ground_state": {"method": "r²SCAN+rVV10", "program": "dft", "energy_above_hull_meV_per_atom": 95, "magnetic_order": "none"}, "notes_on_the_results": {"notes": ["The gradients are for atoms at rest. Vzz is the tensor's principal value of largest size, in 10²¹ V/m², and η its asymmetry. A site's number counts its element's sites in the structure's order. None is given as a value, since a gradient at Te didn't settle.", "The gradient at Te didn't settle, since its Vzz of about −0.45 changes by 0.23 on a coarser mesh of k-points.", "Vzz at other sites: Y1 +5.06, Y2 −4.97.", "At another element's site that isn't called unsure, a coarser mesh of k-points may change the gradient by up to a quarter, or by 0.04 × 10²¹ V/m² where it is small."]}, "run_times": {"this_property": ["r²SCAN+rVV10 single point with electric field gradients, 2 runs (16 atoms): 11 s (539 k-points) and 12 s (288 k-points) on 16 vCPUs."]}}